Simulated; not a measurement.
{"formula": "ReSbOF10", "space_group": "Cmmm", "property": "relaxed structure and formation energy", "method": {"name": "r²SCAN+rVV10", "program": "dft", "known_error": "On crystals of molecules or chains in our tests, it missed measured formation enthalpies by 0.07 eV per atom and volumes by 3% on average; but in 131 F-rich crystals, r²SCAN+rVV10, mostly without a U, made every volume smaller than the measured one, by 6% on average. Its competing phases and elements may have used any of our builds. Put on one zero, their energies agreed within 0.13 meV per atom in nine of ten, but about one magnetic run in fifty ended in another state."}, "notes": ["The values with spin–orbit coupling rest on a further run, with no atom moved. All the others leave it out.", "The hull is built from a list of measured and predicted phases of these elements, in the same method. Most of those were relaxed by a learned potential and then loosely by DFT, which in a few left the potential's cell as it was.", "In our tests the cohesive energies of 22 transition metals missed by 0.4 eV per atom on average, and a compound carries its elements' errors in proportion.", "The cohesive energy is relative to free atoms, and not to free molecules.", "A label such as F1 counts that element's sites, in the structure's order.", "The formation energy is relative to hcp Re, rhombohedral Sb, O₂ molecules and F₂ molecules.", "In a crystal of molecules, the gap in r²SCAN+rVV10 was typically 35 to 45% narrower than by G₀W₀ in our tests."], "structure": {"cell": {"a": 10.438, "b": 11.473, "c": 6.472}, "sites": [["Re", "4g", 0.2005, 0, 0], ["Sb", "4j", 0, 0.3205, 0.5], ["O", "4g", 0.3587, 0, 0], ["F", "2a", 0, 0, 0], ["F", "2c", 0.5, 0, 0.5], ["F", "4j", 0, 0.1578, 0.5], ["F", "8o", 0.1734, 0, 0.2769], ["F", "8p", 0.171, 0.1557, 0], ["F", "16r", 0.1268, 0.3333, 0.2962]], "relaxed_in": "r²SCAN+rVV10", "before_relaxation": {"source": "a measured one from the Crystallography Open Database", "space_group": "P2", "cell": {"a": 7.91, "b": 6.519, "c": 7.945, "beta": 94.2}, "sites": [["Re", "2e", 0.1902, 0, 0.1901], ["Sb", "2e", 0.3283, 0.4957, 0.6716], ["O", "2e", 0.337, 0.962, 0.343], ["F", "1a", 0, 0.027, 0], ["F", "1d", 0.5, 0.492, 0.5], ["F", "2e", 0.018, 0.967, 0.322], ["F", "2e", 0.156, 0.73, 0.154], ["F", "2e", 0.177, 0.482, 0.831], ["F", "2e", 0.178, 0.269, 0.162], ["F", "2e", 0.199, 0.306, 0.519], ["F", "2e", 0.248, 0.721, 0.577], ["F", "2e", 0.313, 0.978, 0.013], ["F", "2e", 0.434, 0.268, 0.751], ["F", "2e", 0.488, 0.653, 0.799]]}}, "values": {"formation_energy_eV_per_atom": -2.358, "energy_above_hull_meV_per_atom": 0, "cohesive_energy_eV_per_atom": 4.09, "band_gap_eV": 2.92, "gap_is_direct": false, "least_direct_gap_eV": 2.94, "density_g_per_cm3": 4.4, "volume_Å3_per_atom": 14.91, "magnetic_order": "none", "formation_energy_with_spin_orbit_eV_per_atom": -2.349, "band_gap_with_spin_orbit_eV": 2.88, "least_direct_gap_with_spin_orbit_eV": 2.9, "dimensions_of_bonding": 0, "is_polar": false, "nearest_neighbours_Å": {"Re–O": 1.65, "Re–F": 1.81, "Sb–F": 1.87}, "neighbours": {"Re": "1 O at 1.65 Å and 5 F (4 at 1.81 and 1 at 2.09 Å) [ReOF₅ octahedron, uneven bonds, angles 80 to 100°]", "Sb": "6 F (5 at 1.87 and 1 at 2.06 Å) [SbF₆ octahedron, uneven bonds, angles 86 to 94°]", "O": "1 Re at 1.65 Å", "F1": "2 Re at 2.09 Å (180° apart)", "F2": "2 Sb at 2.06 Å (180° apart)", "F3 and F6": "1 Sb at 1.87 Å", "F4 and F5": "1 Re at 1.81 Å"}, "lowest_mixture_of_other_formulas": [{"formula": "ReOF5", "space_group": "Pnma", "share_of_atoms": 0.538, "formation_energy_eV_per_atom": -2.273, "structure_is_by_analogy": true}, {"formula": "SbF5", "space_group": "I4/m", "share_of_atoms": 0.462, "formation_energy_eV_per_atom": -2.438, "structure_is_by_analogy": true}], "energy_above_that_mixture_meV_per_atom": -10}, "measured": ["The calculation began from the structure of COD 4031491 (Journal of the Chemical Society. Dalton Transactions, Inorganic Chemistry, page 1411, 1984).", "Measured on ReSbOF10 (P2): volume 15.71 Å³/atom (diffraction)."], "notes_on_the_results": {"notes": ["DFT reaches this structure both by itself and after a learned potential has taken the relaxation's first steps. No distortion of lower symmetry was looked for, except any that an order of spins or orbitals brings, so the crystal may be unstable against one.", "Its volume ends 5% smaller than in the measured structure from which it began. The calculation leaves out thermal and zero-point expansion.", "The crystal's relaxation began in space group P2 with 26 atoms in the primitive cell, and ended within 0.03 Å of the higher symmetry of space group Cmmm.", "Through its 1 O and 5 F, Re shares a corner with 1 Re (Re–F–Re 180°). Through its 6 F, Sb shares a corner with 1 Sb (Sb–F–Sb 180°).", "The strongest bonds, judged by their lengths, form separate Re₂O₂F₉ and Sb₂F₁₁ groups, and the shortest contact between those is O–F at 2.71 Å.", "No other structure of this formula was found to lie lower.", "No moments survive from a start with parallel spins.", "The band gap is indirect, from Γ to the zone-boundary point k = (0, 1, 0.5). The least direct gap lies at the zone-boundary point k = (0, 1, 0.5). Here k is in the reciprocal axes of the conventional cell."]}, "run_times": {"relaxation_and_ground_state": ["The learned potential PET-MAD, first guess at the structure, which DFT may not use (26 atoms): 21 s on 4 vCPUs (AMD EPYC).", "r²SCAN+rVV10 single point, 3 runs (26 atoms): from 21 s (3×3×3 k-mesh) to 54 s (24 k-points, spin-polarised) on 4 vCPUs (Intel Xeon), summing to 2.0 min.", "r²SCAN+rVV10 relaxation, 3 runs (26 atoms): from 34 s (3×3×3 k-mesh, 6 steps) to 93 s (24 k-points, 10 steps) on 4 vCPUs, summing to 2.9 min.", "r²SCAN+rVV10 relaxation (26 atoms, 96 k-points, 2 steps): 44 s on 16 vCPUs (Intel Xeon).", "r²SCAN+rVV10 single point with band energies (26 atoms, 24 k-points, bands at 47 k-points): 3 s on one H100 GPU.", "r²SCAN+rVV10 single point with band energies (26 atoms, 24 k-points, bands at 10 k-points): 7 s on 16 vCPUs (AMD EPYC).", "r²SCAN+rVV10+SOC single point with band energies (26 atoms, 3×3×3 k-mesh, bands at 14 k-points): 2.2 min on 4 vCPUs (Intel Xeon 6975P-C).", "Together these used 44 vCPU-minutes and 3 s of an H100."]}}